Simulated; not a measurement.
{"formula": "Sr3SnSe4", "space_group": "Pmm2", "property": "second-order optical susceptibility", "method": {"name": "r²SCAN perturbation theory to third order, for the electrons at low frequency with the ions held, on the structure from r²SCAN+rVV10", "program": "The DFT code, with our own scripts for the figures over directions", "known_error": "In our tests on CdTe, ZnGeP₂, GaAs and ZnO, whose gaps in r²SCAN are under 1.5 eV, the largest entries were 1.2, 1.2, 1.35 and 3.2 times those measured with infrared light (ZnO's by Zu et al., arXiv:2304.14532), and a smaller entry was far rougher."}, "notes": ["The response has local fields but no excitons, and keeps r²SCAN's own gap, which is about 1.4 eV on its k-mesh, though a mesh can miss the band edges.", "d is half of χ⁽²⁾, in Voigt's notation with x, y and z along a, b and c. Symmetry, and Kleinman's at low frequency, gives the entries that aren't listed, and all change sign in the inverted crystal.", "A powder's d is Kurtz and Perry's root mean square over orientations, which ignores phase matching. The largest d is a size, without its sign.", "Where a cation has a lone pair, as Pb, Bi and Sn can, r²SCAN can greatly overstate the polar distortion, as it did in PbTiO₃ and Sn₂P₂S₆.", "The values leave out spin–orbit coupling."], "caution": "The crystal's structure or ground state is in some doubt; see the notes after the results.", "structure": {"cell": {"a": 4.365, "b": 12.399, "c": 4.412}, "sites": [["Sr", "1a", 0, 0, 0], ["Sr", "2h", 0.5, 0.2528, 0.4968], ["Sn", "1b", 0, 0.5, 0.014], ["Se", "1c", 0.5, 0, 0.4998], ["Se", "1d", 0.5, 0.5, 0.4311], ["Se", "2g", 0, 0.2526, 0.9985]], "relaxed_in": "r²SCAN+rVV10", "starting_structure": "a calculated one from the Open Quantum Materials Database"}, "values": {"powder_d_pm_per_V": 206, "largest_d_with_pump_and_harmonic_polarised_alike_pm_per_V": 365, "light_polarised_for_that_d": "at θ = 53° from z and φ = 0° from x", "d_pm_per_V": {"d31": -305, "d33": -63.1, "d32": -4.99}, "refractive_indices_for_light_polarised": {"along a": 2.937, "along b": 2.474, "along c": 2.79}, "miller_ratio_pm_per_V": 0.745}, "ground_state": {"method": "r²SCAN+rVV10", "program": "dft", "energy_above_hull_meV_per_atom": 20, "magnetic_order": "none"}, "notes_on_the_results": {"notes": ["Miller's ratio is the powder's d over the cube of the mean linear susceptibility. The run bounds its own numerical error at 0.07 pm/V in an entry of d.", "The remaining notes are on the crystal's structure and ground state.", "At its size, the gap in r²SCAN+rVV10 is typically 20 to 40% too narrow, by our tests, and can be under half the real one."]}, "run_times": {"this_property": ["r²SCAN DFPT Raman tensors and χ⁽²⁾ with their ground state (8 atoms, 60 k-points, 400-point k-mesh for the density and further k-points of its own for the field's response): 9.4 min on 16 vCPUs (AMD EPYC)."]}}